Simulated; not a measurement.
{"formula": "Rb2KAlCl6", "space_group": "Fm-3m", "property": "electric field gradients and quadrupole couplings", "method": {"name": "r²SCAN+rVV10", "program": "dft", "known_error": "In our tests on 74 crystals, 83 quadrupole couplings of various elements lay typically 10% from the measured ones, and within 25% four times in five, though small ones can be far off."}, "notes": ["The gradients are for atoms at rest. Vzz is the tensor's principal value of largest size. A coupling is the size of eQVzz/h, for the isotope's tabulated quadrupole moment Q (Stone, IAEA, INDC(NDS)-0833, 2021).", "The remaining notes are on the crystal's structure and ground state.", "The gap of a halide in r²SCAN+rVV10 is typically 25 to 35% too narrow, by our tests."], "values": {"sites": {"Rb": {"Vzz_1e21_V_per_m2": 0.0}, "K": {"Vzz_1e21_V_per_m2": 0.0}, "Al": {"Vzz_1e21_V_per_m2": 0.0}, "Cl": {"Vzz_1e21_V_per_m2": 9.47, "asymmetry": 0.0, "Vzz_axis": "along ⟨100⟩ (towards a neighbouring Al)", "isotope": "35Cl", "quadrupole_coupling_size_MHz": 18.7, "highest_NQR_line_MHz": 9.36}}}, "structure": {"cell": {"a": 10.422}, "sites": [["Rb", "8c", 0.25, 0.25, 0.25], ["K", "4a", 0, 0, 0], ["Al", "4b", 0.5, 0.5, 0.5], ["Cl", "24e", 0.2774, 0, 0]], "relaxed_in": "r²SCAN+rVV10", "starting_structure": "a calculated one from the Alexandria database"}, "ground_state": {"method": "r²SCAN+rVV10", "program": "dft", "energy_above_hull_meV_per_atom": 24, "magnetic_order": "none"}, "notes_on_the_results": {"notes": ["Among the atoms of Cl, Vzz lies along 3 different directions.", "By Löwdin's projections, Cl's p orbital along the axis of Vzz holds 1.74 electrons, and the two across it 1.94 each on average. These counts move charge from anions to cations, so they compare only between sites with like neighbours, and to about 0.03 electron. In our tests an imbalance of under 0.2 electron followed the gradient poorly."]}, "run_times": {"this_property": ["r²SCAN+rVV10 single point with electric field gradients (10 atoms, 5×5×5 k-mesh): 12 s on 4 vCPUs (Intel Xeon).", "r²SCAN+rVV10 single point (10 atoms, 5×5×5 k-mesh): 18 s on 4 vCPUs (Intel Xeon).", "Together these used 2.0 vCPU-minutes."]}}